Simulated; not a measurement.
{"formula": "Y4CoGa", "space_group": "C2/c", "property": "altermagnetism and spin splitting", "method": {"name": "r²SCAN", "program": "dft", "known_error": "Its classing of a given order agreed with a second analysis for all 137 antiferromagnets in our tests, so it is as sure as the calculated order and structure."}, "notes": ["The remaining notes are on the crystal's structure and ground state.", "r²SCAN puts the magnetic metals Cr, Fe and Co too low in energy beside many of their compounds, so one that has been made can seem unstable, most of all where that element is among its competing phases.", "r²SCAN can give a metal moments that are too large, or that the real one lacks, and can choose the wrong order."], "caution": "The crystal's structure or ground state is in some doubt; see the notes after the results.", "values": {"is_altermagnet": false, "largest_spin_moment_within_a_sphere_μB": 1.2}, "structure": {"cell": {"a": 8.913, "b": 13.146, "c": 6.221, "beta": 120.72}, "sites": [["Y", "8f", 0.1189, 0.1757, 0.0894], ["Y", "8f", 0.211, 0.4347, 0.2997], ["Co", "4e", 0, -0.0009, 0.25], ["Ga", "4e", 0, 0.6321, 0.25]], "relaxed_in": "r²SCAN", "starting_structure": "a calculated one from the Alexandria database"}, "ground_state": {"method": "r²SCAN", "program": "dft", "energy_above_hull_meV_per_atom": 69, "magnetic_order": "antiferromagnetic"}, "notes_on_the_results": {"notes": ["In the calculated order, spins are parallel out to 6.22 Å, and opposed in half of the Co–Co pairs at 7.63 Å and in half at 7.67 Å. The real crystal's pattern can be another.", "It isn't an altermagnet, since a translation takes one spin's atoms to the other's, which makes the two spins' bands the same at every k-point. None of the orders that were searched is one.", "The remaining notes are on the crystal's structure and ground state.", "In its magnetic order, a distortion strains the crystal by up to 2.4% and shifts atoms by up to 0.08 Å, which is averaged out in the structure that is given."]}}